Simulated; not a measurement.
{"formula": "Ta5Al2Sn", "space_group": "Fmmm", "property": "relaxed structure and formation energy", "method": {"name": "r²SCAN", "program": "our DFT code", "known_error": "On alloys and other crystals with few anions or none in our tests, it missed measured formation enthalpies by 0.05 eV per atom and volumes by 1.5% on average. Its competing phases and elements may have used any of our builds. Put on one zero, their energies agreed within 0.13 meV per atom in nine of ten, but about one magnetic run in fifty ended in another state."}, "notes": ["A learned potential took the relaxation's first steps, and DFT finished it. No distortion of lower symmetry was looked for, except any that an order of spins or orbitals brings, so the crystal may be unstable against one.", "The values with spin–orbit coupling rest on a further run, with no atom moved. All the others leave it out. In our tests on six compounds, our DFT code and VASP differed by 0.01 eV per atom on average in the coupling's effect on the formation energy.", "The hull is built from a list of measured and predicted phases of these elements, in the same method. Most of those were relaxed by a learned potential and then loosely by DFT, which in a few left the potential's cell as it was.", "In our tests the cohesive energies of 22 transition metals missed by 0.4 eV per atom on average, and a compound carries its elements' errors in proportion.", "The states at the Fermi level are averaged over about 0.1 eV.", "A label such as Ta1 counts that element's sites, in the structure's order.", "The formation energy is relative to bcc Ta, fcc Al and grey Sn.", "Our list of phases has no other structure of this formula, so none was compared.", "r²SCAN puts grey tin, the reference for Sn, about 0.1 eV per atom too far below white tin, the metal (against the real difference in Mehl et al., arXiv:2010.07168). So a metal's formation energy can be about 0.1 eV too high for each Sn atom, as our fit to measured intermetallics also finds, with a wide scatter. That changes its energy above the hull only where elemental Sn is a competing phase."], "values": {"formation_energy_eV_per_atom": -0.209, "energy_above_hull_meV_per_atom": 31, "cohesive_energy_eV_per_atom": 6.49, "band_gap_eV": 0.0, "states_at_fermi_level_per_eV_per_atom": 0.65, "unenhanced_sommerfeld_coefficient_mJ_per_K2_per_mol_of_atoms": 1.53, "density_g_per_cm3": 12.72, "volume_Å3_per_atom": 17.58, "magnetic_order": "none", "formation_energy_with_spin_orbit_eV_per_atom": -0.223, "band_gap_with_spin_orbit_eV": 0.0, "states_at_fermi_level_with_spin_orbit_per_eV_per_atom": 0.67, "dimensions_of_bonding": 3, "is_polar": false, "nearest_neighbours_Å": {"Ta–Ta": 2.52, "Al–Al": 2.58, "Ta–Al": 2.68, "Ta–Sn": 2.84}, "neighbours": {"Ta1": "10 Ta (2 at 2.52 to 2.64 and 8 at 3.22 to 3.33 Å), 2 Al at 2.73 Å and 2 Sn at 2.84 Å", "Ta2": "3 Al (1 at 2.68 and 2 at 2.75 Å), 3 Sn (1 at 2.84 and 2 at 3.01 Å) and 9 Ta at 3.00 to 3.58 Å", "Ta3": "5 Al (1 at 2.71, 2 at 2.76 and 2 at 2.99 Å), 1 Sn at 2.85 Å and 9 Ta at 3.00 to 3.58 Å", "Al1": "2 Al at 2.58 Å and 8 Ta (4 at 2.75 and 4 at 2.76 Å)", "Al2": "10 Ta at 2.68 to 2.99 Å", "Sn": "10 Ta (4 at 2.84, 2 at 2.85 and 4 at 3.01 Å)"}, "shortest_distances_of_other_pairs_Å": {"Sn–Sn": 3.52}, "lowest_mixture_of_other_formulas": [{"formula": "Ta2Al", "space_group": "P4_2/mnm", "share_of_atoms": 0.75, "formation_energy_eV_per_atom": -0.302, "structure_is_from": "the Materials Project"}, {"formula": "Ta13Sn3", "space_group": "Pmmm", "share_of_atoms": 0.154, "formation_energy_eV_per_atom": -0.091, "structure_is_from": "our own calculations"}, {"formula": "Sn", "share_of_atoms": 0.096}], "energy_above_that_mixture_meV_per_atom": 31}, "structure": {"cell": {"a": 5.16, "b": 14.671, "c": 14.862}, "sites": [["Ta", "8g", 0.2445, 0, 0], ["Ta", "16m", 0, 0.1052, 0.1704], ["Ta", "16m", 0, 0.1814, 0.3991], ["Al", "8f", 0.25, 0.25, 0.25], ["Al", "8h", 0, 0.165, 0], ["Sn", "8i", 0, 0, 0.3305]], "relaxed_in": "r²SCAN", "before_relaxation": {"source": "a calculated one, made by putting other elements into a structure from the Materials Project or the Crystallography Open Database and relaxing it with the learned potential PET-OMat", "space_group": "Fmmm", "cell": {"a": 5.201, "b": 14.648, "c": 14.995}, "sites": [["Ta", "8g", 0.2453, 0, 0], ["Ta", "16m", 0, 0.1048, 0.1686], ["Ta", "16m", 0, 0.1814, 0.3998], ["Al", "8f", 0.25, 0.25, 0.25], ["Al", "8h", 0, 0.1656, 0], ["Sn", "8i", 0, 0, 0.3301]]}}, "notes_on_the_results": {"notes": ["No lower state came from starting with parallel or opposed spins."]}, "run_times": {"relaxation_and_ground_state": ["The learned potential PET-MAD, first guess at the structure, which DFT may not use (16 atoms): 17 s on 4 vCPUs (AMD EPYC).", "Our DFT code, r²SCAN single point, 10 runs (16 atoms): from 19 s (45 k-points, spin-polarised) to 71 s (160 k-points, spin-polarised, light settings) on 4 vCPUs (Intel Xeon), summing to 6.6 min.", "Our DFT code, r²SCAN single point, 3 runs (16 atoms, 160 k-points, spin-polarised, light settings): 9 to 17 s each on 16 vCPUs, summing to 38 s.", "Our DFT code, r²SCAN relaxation (16 atoms, 160 k-points, 6 steps): 70 s on 4 vCPUs (Intel Xeon Platinum 8175M).", "Our DFT code, r²SCAN single point with band energies (16 atoms, 160 k-points, bands at 186 k-points): 3 s on one H100 GPU.", "Our DFT code, r²SCAN single point with density of states (16 atoms, 81 k-points, 648-point k-mesh for the density of states): 33 s on 4 vCPUs (Intel Xeon 6975P-C).", "Our DFT code, r²SCAN+SOC single point with density of states (16 atoms, 81 k-points, 648-point k-mesh for the density of states): 56 s on 16 vCPUs (Intel Xeon).", "Together these used 59 vCPU-minutes and 3 s of an H100."]}}